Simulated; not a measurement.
{"formula": "C8H14O12Zn", "space_group": "P-1", "property": "orbital make-up of the electronic states", "method": {"name": "r²SCAN+rVV10, with Löwdin's projections of the states", "program": "our DFT code", "known_error": "In our tests on 61 crystals, our DFT code and VASP agreed within 0.05 eV on a centre and 1 point on a share nine times in ten, but another choice of orbitals often changes a share by 10 to 60% of itself, and typically moves a centre by 0.1 eV, or by 0.3 for an early metal's d and 0.7 for a metal's p."}, "notes": ["Our DFT code projects the states on free atoms' orbitals, made orthogonal by Löwdin's method, and our own script averages over energy, so counts and shares are approximate.", "A shell's centre is the mean energy of the middle 80% of its filled states, over all its element's atoms, and its marks are the means around their 10% and 90% points. Its count includes its share of the bonds, so a formally empty shell has one too.", "What a shell has below the lowest energy that is counted, as in the 2s bands of N, O and F, is left out, so its count can be short.", "In our tests against measurement (in arXiv:1505.05245 and arXiv:2007.11150), r²SCAN put the d states of Zn and Cd 1.6 to 3.2 eV too high.", "Energies are from the valence-band top, and states are counted down to −12 eV, or −17 for Zn 3d. A shell may have gaps between its marks, so its centre is a mean and needn't be a level. Weight in a distant band can pull a mark far out, and the centre too.", "The shares of the highest filled and the lowest empty state are means over any states that are degenerate with them. Those within 0.3 eV can differ, since a flatter band nearby can outweigh that state.", "The rest of the states lies in shells that aren't named, such as most elements' outer s, or in no orbital, as between the atoms. Most metals' empty p shells aren't projected on, so their neighbours' counts and shares take in part of that weight.", "The remaining notes are on the crystal's structure and ground state.", "In a crystal of molecules, the gap in r²SCAN+rVV10 was typically 35 to 45% narrower than by G₀W₀ in our tests."], "structure": {"cell": {"a": 5.057, "b": 7.168, "c": 8.992, "alpha": 106.27, "beta": 106.88, "gamma": 90.07}, "sites": [["Zn", "1a", 0, 0, 0], ["H", "2i", 0.2108, 0.7489, 0.2972], ["H", "2i", 0.2068, 0.3474, 0.0177], ["H", "2i", 0.2868, 0.3863, 0.5409], ["H", "2i", 0.3387, 0.7346, 0.0262], ["H", "2i", 0.294, 0.3143, 0.1912], ["H", "2i", 0.3565, 0.9151, 0.5756], ["H", "2i", 0.5168, 0.9295, 0.1358], ["C", "2i", 0.0267, 0.8261, 0.6551], ["C", "2i", 0.0811, 0.7261, 0.369], ["C", "2i", 0.1646, 0.4134, 0.7317], ["C", "2i", 0.1627, 0.8226, 0.5282], ["O", "2i", 0.146, 0.9401, 0.7947], ["O", "2i", 0.1933, 0.4856, 0.878], ["O", "2i", 0.1966, 0.2787, 0.3782], ["O", "2i", 0.2569, 0.2496, 0.0757], ["O", "2i", 0.3364, 0.8565, 0.1088], ["O", "2i", 0.3433, 0.4613, 0.6665]], "relaxed_in": "r²SCAN+rVV10", "starting_structure": "a measured one from the Crystallography Open Database"}, "values": {"filled_shells": {"Zn 3d": {"electrons_per_atom": 10.0, "centre_eV": -3.31, "lower_mark_eV": -4.9, "upper_mark_eV": -1.3}, "H 1s": {"electrons_per_atom": 0.5, "centre_eV": -6.26, "lower_mark_eV": -9.2, "upper_mark_eV": -3.0}, "C 2p": {"electrons_per_atom": 2.4, "centre_eV": -4.9, "lower_mark_eV": -9.5, "upper_mark_eV": -0.8}, "O 2p": {"electrons_per_atom": 4.8, "centre_eV": -3.35, "lower_mark_eV": -7.6, "upper_mark_eV": -0.5}}, "shares_within_0.3_eV_of_the_valence_band_top_percent": {"O 2p": 74, "Zn 3d": 17, "C 2p": 5, "H 1s": 1, "the rest": 3}, "shares_within_0.3_eV_of_the_conduction_band_bottom_percent": {"C 2p": 70, "O 2p": 27, "the rest": 3}, "shares_of_the_highest_filled_state_percent": {"O 2p": 71, "Zn 3d": 16, "C 2p": 8, "H 1s": 1, "the rest": 3}, "shares_of_the_lowest_empty_state_percent": {"C 2p": 70, "O 2p": 27, "the rest": 3}}, "ground_state": {"method": "r²SCAN+rVV10", "program": "our DFT code", "energy_above_hull_meV_per_atom": 120, "magnetic_order": "none"}, "notes_on_the_results": {"notes": ["The remaining notes are on the crystal's structure and ground state.", "Its volume ends 7% smaller than in the measured structure from which it began. The calculation leaves out thermal and zero-point expansion."]}, "run_times": {"this_property": ["Our DFT code, r²SCAN+rVV10 single point with density of states (35 atoms, 60 k-points, 672-point k-mesh for the density of states): 39 s on 16 vCPUs (AMD EPYC)."]}}